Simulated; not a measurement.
{"formula": "CaHfSiO5", "space_group": "C2/c", "property": "point defect", "of": {"defect": "O vacancy", "site": ["O", "4e", 0, 0.0867, 0.25]}, "method": {"name": "HSE06 supercell at one k-point, with the atoms held where r²SCAN left them after a search in PBEsol, and corrected for its size", "program": "VASP 6.6.1, with our DFT code for the band gap and the permittivities, and pydefect 0.10.1 for the correction", "known_error": "Seven anion vacancies' levels were 0.5 eV from measured ones on average."}, "notes": ["The remaining notes are on the crystal's structure and ground state.", "The gap in r²SCAN is typically 20 to 30% too narrow, by our tests."], "caution": "Some of these results are doubtful; see the notes after them.", "structure": {"cell": {"a": 6.738, "b": 8.904, "c": 7.367, "beta": 113.47}, "sites": [["Ca", "4e", 0, 0.3342, 0.25], ["Hf", "4a", 0, 0, 0], ["Si", "4e", 0, 0.6795, 0.25], ["O", "4e", 0, 0.0867, 0.25], ["O", "8f", 0.1064, 0.2141, 0.6302], ["O", "8f", 0.1753, 0.4345, 0.907]], "relaxed_in": "r²SCAN", "starting_structure": "a calculated one from the Alexandria database"}, "values": {"host_band_gap_eV": 6.71, "stable_charges": [2, 1, 0, -1, -2], "further_charges_may_be_stable": true, "transition_levels": [{"charges": "+2/+1", "above_valence_band_eV": 4.09, "below_conduction_band_eV": 2.62}, {"charges": "+1/0", "above_valence_band_eV": 5.11, "below_conduction_band_eV": 1.6}, {"charges": "0/-1", "above_valence_band_eV": 6.14, "below_conduction_band_eV": 0.57}, {"charges": "-1/-2", "above_valence_band_eV": 6.2, "below_conduction_band_eV": 0.51}]}, "ground_state": {"method": "r²SCAN", "program": "our DFT code", "energy_above_hull_meV_per_atom": 7, "magnetic_order": "none"}, "notes_on_the_results": {"notes": ["Charges from +2 to −4 were calculated, in a supercell of 80 atoms whose images lie 10.3 Å apart. There, at one mean-value k-point, away from Γ, VASP relaxed 18 defect structures with PBEsol, and then, with r²SCAN, the best at each charge that the defect held. A relaxation stops, often at its first step in the second functional, once it is predicted to gain under 4 meV more in the first or 8 meV in the second, and that gain is counted. One that runs out of steps may have up to 50 meV left. The size correction (after Kumagai and Oba) uses a static permittivity taken as 10 to 185 by axis. In our DFT code's perturbation theory with r²SCAN a polar vibration is too near zero in frequency to fix the permittivity, and that vibration is taken as real and very soft. Of three sites it is on the one that is lowest at a charge of +2, by 0.02 and 0.58 eV in PBEsol. Its other charges were started only there, and on another site its levels may differ.", "VASP then ran HSE06 on seven of the defect's structures and on the perfect cell, with the atoms held. Those are the states that were stable in r²SCAN or might become so, and the hybrid hasn't tested any other charge. The valence-band top is the perfect cell's highest level, moved by r²SCAN's step from its k-point to the true top, and the gap of 6.7 eV is HSE06's by our DFT code. These values leave out spin–orbit coupling, which narrows the ground state's gap by 0.03 eV.", "The study in r²SCAN has these doubts. A charge more negative than −2 would be unusual for this defect, and isn't counted. Whether a charge more negative than −2 is stable isn't known, since that turns on an energy that this method can't give. The hybrid ran only on its structures, so a level beside a charge of −3 isn't settled here either.", "As the Fermi level rises through the gap, the defect's charge seems to go from +2 to +1, then 0, then −1, then −2, then −3, then −4. (+2/+1) lies 4.09 eV above the valence-band top and 2.62 eV below the conduction-band bottom. (+1/0) lies 5.11 eV above the valence-band top and 1.60 eV below the conduction-band bottom. (0/−1) lies 6.14 eV above the valence-band top and 0.57 eV below the conduction-band bottom. (−1/−2) lies 6.20 eV above the valence-band top and 0.51 eV below the conduction-band bottom. (−2/−3) isn't settled, and came out 6.35 eV above the valence-band top and 0.36 eV below the conduction-band bottom. (−3/−4) isn't settled, and came out 6.47 eV above the valence-band top and 0.24 eV below the conduction-band bottom.", "Counting from the valence-band top, the study from r²SCAN's energies, in the same gap, has (+2/+1) at 4.01 eV; (+1/0) at 5.14 eV; (0/−1) at 6.05 eV; (−1/−2) at 6.13 eV; (−2/−3) at 6.27 eV; (−3/−4) at 6.44 eV. Not all of that study's levels are settled.", "At a charge of +2, its 2 nearest Hf (at first 2.00 Å away) move about 0.3 Å outwards, and its nearest Ca (at first 2.20 Å away) moves about 0.1 Å outwards. At a charge of +1, with one unpaired electron and 63% of the atoms' spin on two Hf, its 2 nearest Hf (at first 2.00 Å away) move about 0.05 Å outwards, and its nearest Ca (at first 2.20 Å away) moves about 0.05 Å inwards. At a charge of 0, its 2 nearest Hf (at first 2.00 Å away) move about 0.1 Å inwards, and its nearest Ca (at first 2.20 Å away) moves about 0.05 Å inwards. At a charge of −1, with one unpaired electron and 86% of the atoms' spin on two Hf, its 2 nearest Hf (at first 2.00 Å away) move about 0.2 Å inwards, and its nearest Ca (at first 2.20 Å away) moves by under 0.05 Å on average. At a charge of −2, its 2 nearest Hf (at first 2.00 Å away) move about 0.15 Å inwards, and its nearest Ca (at first 2.20 Å away) moves about 0.1 Å inwards.", "That near the conduction-band bottom, and at so high a charge, (−3/−4) may not lie in the gap at all, given the error of the correction for the cell's size. At a charge of −3 or −4 the defect has more electrons than its kind usually holds. The extra electrons may be trapped on the host's atoms beside it, and no run shows whether they would be lower if trapped far away.", "The charge −1 is stable by only 0.03 eV, which is within this method's error, so it may not be stable at all. HSE06 often makes so wide a gap too narrow, by a few tenths of an eV or, in the widest, by over 2 eV, so levels may lie further from one edge or both than is given, and one just inside the true gap may be missed."]}, "run_times": {"this_property": ["Our DFT code, r²SCAN single point (16 atoms, 48 k-points): 9 s on 4 vCPUs (AMD EPYC).", "Our DFT code, HSE06 single point with band energies (16 atoms, 30 k-points, bands at 4 k-points): 71 s on 16 vCPUs (AMD EPYC).", "Our DFT code, r²SCAN single point with band energies (16 atoms, 96 k-points, bands at 4 k-points): 23 s on 4 vCPUs (Intel Xeon).", "Our DFT code, r²SCAN DFPT Γ-point phonons, permittivity and Born charges with their ground state (16 atoms, 48 k-points, further k-points of its own for the field's response): 32 s on 16 vCPUs (AMD EPYC).", "pydefect, finite-size charge corrections, 28 runs: 2 to 5 s each on 4 vCPUs, summing to 81 s.", "Its runs, timed or not, include those on the perfect crystal, and the semilocal search for the defect's structures."]}}